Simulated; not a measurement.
{"formula": "MgPd4Zn5", "space_group": "P4/mmm", "property": "orbital make-up of the electronic states", "method": {"name": "r²SCAN, with Löwdin's projections of the states", "program": "our DFT code", "known_error": "In our tests on 61 crystals, our DFT code and VASP agreed within 0.05 eV on a centre and 1 point on a share nine times in ten, but another choice of orbitals often changes a share by 10 to 60% of itself, and typically moves a centre by 0.1 eV, or by 0.3 for an early metal's d and 0.7 for a metal's p."}, "notes": ["Our DFT code projects the states on free atoms' orbitals, made orthogonal by Löwdin's method, and our own script averages over energy, so counts and shares are approximate.", "A shell's centre is the mean energy of the middle 80% of its filled states, over all its element's atoms, and its marks are the means around their 10% and 90% points. Its count includes its share of the bonds, so a formally empty shell has one too.", "In our tests against measurement (in arXiv:1505.05245 and arXiv:2007.11150), r²SCAN put the d states of Zn and Cd 1.6 to 3.2 eV too high.", "Energies are from the Fermi level, and states are counted down to −12 eV, or −17 for Zn 3d. A shell may have gaps between its marks, so its centre is a mean and needn't be a level. Weight in a distant band can pull a mark far out, and the centre too.", "Densities of states are of both spins, and are converged to about 5%, except beside narrow peaks and in dips. Those at the Fermi level are averaged over about 0.1 eV, so beside a steep edge they take in its tail."], "caution": "Some of these results are doubtful; see the notes after them.", "structure": {"cell": {"a": 3.1, "c": 15.077}, "sites": [["Mg", "1a", 0, 0, 0], ["Pd", "2g", 0, 0, 0.2074], ["Pd", "2g", 0, 0, 0.4031], ["Zn", "1d", 0.5, 0.5, 0.5], ["Zn", "2h", 0.5, 0.5, 0.1144], ["Zn", "2h", 0.5, 0.5, 0.3054]], "relaxed_in": "r²SCAN", "starting_structure": "a calculated one from the Alexandria database"}, "values": {"filled_shells": {"Pd 4d": {"electrons_per_atom": 9.6, "centre_eV": -3.29, "lower_mark_eV": -5.5, "upper_mark_eV": -2.0}, "Zn 3d": {"electrons_per_atom": 10.0, "centre_eV": -7.52, "lower_mark_eV": -7.8, "upper_mark_eV": -6.8}}, "states_at_the_fermi_level_per_eV_per_atom": 0.3, "mean_states_per_eV_per_atom_in_ranges_from_the_fermi_level": {"−1.5 to 0 eV": 0.29, "−0.3 to 0 eV": 0.31, "0 to 0.3 eV": 0.29, "0 to 1.5 eV": 0.27}, "shares_at_the_fermi_level_percent": {"Pd 4d": 26, "Zn 3d": 1, "the rest": 73}, "states_at_the_fermi_level_per_eV_per_atom_of_its_element": {"Pd 4d": 0.19, "Zn 3d": 0.006}}, "ground_state": {"method": "r²SCAN", "program": "our DFT code", "energy_above_hull_meV_per_atom": 55, "magnetic_order": "none"}, "notes_on_the_results": {"notes": ["Within 1.5 eV of the Fermi level the density of states, per eV and atom and averaged over about 0.1 eV, is highest (0.35) at −0.35 eV. Within 1.5 eV of the Fermi level it is lowest (0.23) at the upper end of that range.", "The rest of the states lies in shells that aren't named, such as most elements' outer s, or in no orbital, as between the atoms. At the Fermi level it is so large that the named shells are a poor description. Most metals' empty p shells aren't projected on, so their neighbours' counts and shares take in part of that weight."]}, "run_times": {"this_property": ["Our DFT code, r²SCAN single point with density of states (10 atoms, 363 k-points, 2,205-point k-mesh for the density of states): 16 s on 16 vCPUs (AMD EPYC)."]}}